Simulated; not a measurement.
{"formula": "LiRh2Si2", "space_group": "P4/mbm", "property": "electron–phonon coupling and superconductivity", "method": {"name": "Harmonic phonons and their coupling to the electrons by linear response in r²SCAN, without spin–orbit coupling, and then the isotropic Eliashberg equations, with an assumed μ* of 0.13, the conventional value (arXiv:cond-mat/9604124), which we take at the phonons' root mean square energy", "program": "dft", "known_error": "In our tests on 39 superconductors it gave 0.3 to 5.5 times the measured transition temperature, and typically 1.3 times, on 20 its λ was typically 1.5 times the value inferred from experiment, and a few metals that hardly superconduct, or don't, got transitions of up to 12 K."}, "notes": ["The mesh of phonons stands for a supercell 13 Å wide. The electrons' smearing of 0.4 eV, with which the phonons were calculated, can hide a weak charge-density wave. For the sums over the Fermi surface, the phonons and their coupling were interpolated onto a much denser mesh.", "A transition temperature of zero means that none was found down to 0.1 K.", "Our own script gets the gap at 0 K, which is Δ and not 2Δ, from the isotropic transition by Mitrović's fit, the coherence length from that gap, and the penetration depth from λ and the plasma energy, as means over directions for a crystal without defects."], "caution": "Some of these results are doubtful; see the notes after them.", "structure": {"cell": {"a": 6.988, "c": 2.737}, "sites": [["Li", "2a", 0, 0, 0], ["Rh", "4h", 0.1496, 0.6496, 0.5], ["Si", "4g", 0.3547, 0.8547, 0]], "relaxed_in": "r²SCAN", "starting_structure": "a calculated one from the Materials Project"}, "values": {"electron_phonon_coupling_lambda": 0.38, "lambda_by_the_element_that_moves": {"Li": 0.02, "Rh": 0.27, "Si": 0.09}, "three_lowest_branches_share_of_lambda_percent": 48, "most_strongly_coupled_share_of_the_zone_that_gives_half_of_lambda_percent": 25, "superconducting_temperature_K": 0.15, "superconducting_temperature_at_other_mu_star_K": {"0.10": 0.38, "0.16": 0}, "superconducting_temperature_anisotropic_K": 0.33, "superconducting_temperature_by_mcmillans_formula_K": 0.2, "superconducting_temperature_by_allen_and_dynes_formula_K": 0.2, "superconducting_gap_meV": 0.023, "london_penetration_depth_nm": 54, "coherence_length_nm": 4400, "sommerfeld_coefficient_with_phonon_enhancement_mJ_per_K2_per_mol_of_formula_units": 3.5, "states_of_both_spins_at_fermi_level_per_eV_per_atom": 0.22, "plasma_energy_eV": 4.3, "root_mean_square_fermi_speed_1e6_m_per_s": 0.66, "coupling_weighted_logarithmic_mean_phonon_energy_meV": 13, "coupling_weighted_root_mean_square_phonon_energy_meV": 23, "lambda_times_mean_square_phonon_energy_meV2": 200, "phonon_energy_below_which_half_of_lambda_lies_meV": 14, "highest_phonon_energy_meV": 58}, "ground_state": {"method": "r²SCAN", "program": "dft", "energy_above_hull_meV_per_atom": 2, "magnetic_order": "none"}, "notes_on_the_results": {"notes": ["The anisotropic transition temperature is from equations that let the gap vary over the Fermi surface, and follow the density of states away from the Fermi level. At a quarter of that temperature, the middle 90% of the states at the Fermi level have gaps of 0.016 to 0.068 meV, a spread of 146% of their mean. With a transition under 1 K, that spread is unsure, and isn't among the values.", "With an eighth of the points on the mesh for the Fermi surface, λ comes out 1% lower, and the transition within 0.1 K. The full mesh's density of states is within 3% of the converged one. The phonons' own mesh wasn't refined. At q = (0, 0, 0.5), q = (0.5, 0, 0) and q = (0.5, 0.5, 0.5) in the reciprocal axes of the cell that is given, where a distortion would double the primitive cell, the phonons are merely interpolated, so an instability there could be missed."]}, "run_times": {"this_property": ["r²SCAN single point, 2 runs (10 atoms): 9 s (80 k-points) and 22 s (648 k-points) on 4 vCPUs (Intel Xeon).", "r²SCAN relaxation (10 atoms, 288 k-points, 4 steps): 26 s on 4 vCPUs (Intel Xeon).", "r²SCAN DFPT electron–phonon coupling with its ground state, Boltzmann resistivity and Eliashberg equations (10 atoms, 324 k-points, 12-point q-mesh, 6,144-point fine k- and q-mesh): 86 min on 60 vCPUs (Intel Xeon).", "Together these used 86 vCPU-hours."]}}